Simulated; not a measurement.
{"formula": "La6CoAu2N", "space_group": "P2_1/c", "property": "plasma frequency and Fermi velocity", "method": {"name": "r²SCAN", "program": "The DFT code and BoltzTraP2 26.3.1", "known_error": "In our tests on 28 metals, its plasma frequencies missed the measured ones by 13% in the median and were mostly too high, most of all in the magnets Fe and FeSn, at 1.7 and 2.6 times the measured."}, "notes": ["BoltzTraP2 interpolated the bands from 5980 irreducible k-points. The sums over the Fermi surface are at 300 K, without spin–orbit coupling. The plasma frequency is Drude's, unscreened. All electrons are taken to have one mean free path λ, which isn't calculated. Correlations that make electrons heavier are left out."], "values": {"plasma_frequency_eV": 1.76, "rms_fermi_velocity_1e5_m_per_s": 1.85, "resistivity_times_mean_free_path_1e-16_ohm_m2": 32.1, "lowest_plasma_frequency_eV": 1.63, "highest_plasma_frequency_eV": 1.89, "resistivity_times_mean_free_path_along_best_axis_1e-16_ohm_m2": 27.3, "resistivity_times_mean_free_path_along_worst_axis_1e-16_ohm_m2": 36.7}, "structure": {"cell": {"a": 6.97, "b": 7.487, "c": 12.546, "beta": 123.38}, "sites": [["La", "4e", 0.1477, 0.0252, 0.263], ["La", "4e", 0.2556, 0.6903, 0.0587], ["La", "4e", 0.3683, 0.2037, 0.052], ["Co", "2a", 0, 0, 0], ["Au", "4e", 0.3009, 0.0858, 0.7572], ["N", "2d", 0.5, 0, 0.5]], "relaxed_in": "r²SCAN", "starting_structure": "a calculated one from the Alexandria database"}, "ground_state": {"method": "r²SCAN", "program": "dft", "energy_above_hull_meV_per_atom": 78, "magnetic_order": "none"}, "notes_on_the_results": {"notes": ["The plasma frequency is 1.89 eV at 17° from the normal to the ab plane, 1.75 along b and 1.63 at 17° from a, with a root mean square of 1.76. On their own k-mesh, these sums have 0.95 states per eV and atom at the Fermi level.", "The resistivity times λ is 27.3 × 10⁻¹⁶ Ω m² at 14° from the normal to the ab plane, 34.0 along b and 36.7 at 14° from a, with a harmonic mean of 32.1."]}, "run_times": {"this_property": ["r²SCAN single point with band energies, 19 runs (20 atoms, 90 k-points): from 28 s (bands at 45 k-points) to 6.2 min (bands at 708 k-points) on 16 vCPUs, summing to 57 min.", "BoltzTraP2, band interpolation and Boltzmann transport, 5 runs (20 atoms, 12 bands): from 3 s (45 irreducible k-points) to 21 s (2,124 irreducible k-points) on 4 vCPUs (AMD EPYC), summing to 37 s.", "BoltzTraP2, band interpolation and Boltzmann transport (20 atoms, 12 bands, 5,980 irreducible k-points): 85 s on 32 vCPUs (AMD EPYC).", "Together these used 16 vCPU-hours."]}}